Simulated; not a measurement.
{"formula": "HgCdTe2", "space_group": "Pmn2_1", "property": "point defect", "of": {"defect": "Te on Hg's site"}, "method": {"name": "HSE06 supercell at one k-point, with the atoms held where r²SCAN+rVV10 left them after a search in PBEsol, and corrected for its size", "program": "VASP 6.6.1, with our DFT code for the band gap and the permittivities, and pydefect 0.10.1 for the correction"}, "notes": ["Only the nearest neighbours are listed, so longer bonds may be left out.", "The remaining notes are on the crystal's structure and ground state.", "The ground state's two gaps alone don't show whether spin–orbit coupling has inverted the bands.", "With spin–orbit coupling a gap in r²SCAN+rVV10 is usually too narrow, unless the bands are inverted, so it needn't be nearer the real one than the gap without."], "caution": "Some of these results are doubtful; see the notes after them.", "structure": {"cell": {"a": 4.604, "b": 7.965, "c": 7.568}, "sites": [["Hg", "2a", 0, 0.0829, 0], ["Cd", "2a", 0, 0.4177, 0.4997], ["Te", "2a", 0, 0.0841, 0.3739], ["Te", "2a", 0, 0.4173, 0.8729]], "relaxed_in": "r²SCAN+rVV10", "starting_structure": "a calculated one from the Alexandria database"}, "values": {"host_band_gap_eV": 0.72, "stable_charges": [2, 1, 0], "transition_levels": [{"charges": "+2/+1", "above_valence_band_eV": 0.08, "below_conduction_band_eV": 0.64}, {"charges": "+1/0", "above_valence_band_eV": 0.17, "below_conduction_band_eV": 0.55}]}, "ground_state": {"method": "r²SCAN+rVV10", "program": "our DFT code", "energy_above_hull_meV_per_atom": 9, "magnetic_order": "none"}, "notes_on_the_results": {"notes": ["Charges from +4 to −2 were calculated, in a supercell of 48 atoms whose images lie 11.0 Å apart. There, at one mean-value k-point, away from Γ, VASP relaxed 29 defect structures with PBEsol, and then, with r²SCAN+rVV10, the best at each charge that the defect held. A relaxation stops, often at its first step in the second functional, once it is predicted to gain under 4 meV more in the first or 8 meV in the second, and that gain is counted. One that runs out of steps may have up to 50 meV left. The size correction (after Kumagai and Oba) uses a static permittivity of 13.5 to 14.5 by axis, from our DFT code's perturbation theory with r²SCAN. That functional gives this crystal a direct gap of only 0.34 eV, so the permittivity is a rough one, from a coarse k-mesh that avoids the points of high symmetry.", "VASP then ran HSE06 on five of the defect's structures and on the perfect cell, with the atoms held. Those are the states that were stable in r²SCAN or might become so, and the hybrid hasn't tested any other charge. The valence-band top is the perfect cell's highest level, moved by r²SCAN's step from its k-point to the true top, and the gap of 0.7 eV is HSE06's by our DFT code. These values leave out spin–orbit coupling, which narrows the ground state's gap by 0.23 eV.", "As the Fermi level rises through the gap, the defect's charge goes from +2 to +1, then 0. (+2/+1) lies 0.08 eV above the valence-band top and 0.64 eV below the conduction-band bottom. (+1/0) lies 0.17 eV above the valence-band top and 0.55 eV below the conduction-band bottom. No negative state was found to be stable in the gap (though the crossing (0/−1) lies only 0.46 eV inside the conduction band).", "Counting from the valence-band top, the study from r²SCAN+rVV10's energies, in the same gap, has (+2/+1) at 0.00 eV; (+1/0) at 0.14 eV.", "At a charge of +2, it has 4 Te at 2.94 to 2.99 Å, where Hg had 4 Te at 2.83 Å. At a charge of +1, with one unpaired electron and 80% of the atoms' spin on two Te, it has 4 Te at 2.92 to 3.39 Å, where Hg had 4 Te at 2.83 Å, and lies 0.7 Å off the site. At a charge of 0, it has 3 Te at 2.92 to 2.97 Å, where Hg had 4 Te at 2.83 Å (of which 1 Te is now 3.70 Å away), and lies 1.1 Å off the site.", "That near the valence-band top, and at so high a charge, (+2/+1) may not lie in the gap at all, given the error of the correction for the cell's size. Not every starting structure settled in the search for a distortion that traps an electron at a charge of +2, so a lower state at a charge of +1 may have been missed.", "The charge +1 is stable by only 0.05 eV, which is within this method's error, so it may not be stable at all.", "Another form of this crystal is 5 meV per atom lower, so this one may be unstable to a distortion that this supercell can't hold.", "The remaining notes are on the crystal's structure and ground state.", "In r²SCAN+rVV10, a gap as narrow as this crystal's is often half the real one, or less."], "on_the_method": {"known_error": "This sort of defect wasn't checked systematically, but donors' levels deeper than 0.1 eV were 0.3 eV from measured ones on average, and anion vacancies' 0.5 eV."}}, "run_times": {"this_property": ["Our DFT code, r²SCAN single point, 2 runs (8 atoms): 10 s (45 k-points) and 20 s (144 k-points) on 4 vCPUs.", "Our DFT code, r²SCAN single point with band energies (8 atoms, 90 k-points, bands at 111 k-points): 14 s on 16 vCPUs (AMD EPYC).", "Our DFT code, r²SCAN single point with band energies, 2 runs (8 atoms, 90 k-points, bands at 4 k-points): 15 to 18 s each on 4 vCPUs (AMD EPYC).", "Our DFT code, HSE06 single point (8 atoms, 54 k-points): 1.8 min on 16 vCPUs (AMD EPYC).", "Our DFT code, r²SCAN single point with band energies (8 atoms, 72 k-points, bands at 4 k-points): 15 s on 4 vCPUs (AMD EPYC).", "Our DFT code, r²SCAN DFPT permittivity and Born charges with their ground state (8 atoms, 45 k-points): 3.0 min on 16 vCPUs (AMD EPYC).", "Our DFT code, r²SCAN DFPT Γ-point phonons with their ground state (8 atoms, 45 k-points): 15 min on 16 vCPUs (AMD EPYC).", "pydefect, finite-size charge corrections, 38 runs: 1 to 4 s each on 4 vCPUs, summing to 86 s.", "Its runs, timed or not, include those on the perfect crystal, and the semilocal search for the defect's structures."]}}